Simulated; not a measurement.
{"formula": "Ca4TlPbN2", "space_group": "Amm2", "property": "orbital make-up of the electronic states", "method": {"name": "r²SCAN, with Löwdin's projections of the states", "program": "our DFT code", "known_error": "In our tests on 61 crystals, our DFT code and VASP agreed within 0.05 eV on a centre and 1 point on a share nine times in ten, but another choice of orbitals often changes a share by 10 to 60% of itself, and typically moves a centre by 0.1 eV, or by 0.3 for an early metal's d and 0.7 for a metal's p."}, "notes": ["Our DFT code projects the states on free atoms' orbitals, made orthogonal by Löwdin's method, and our own script averages over energy, so counts and shares are approximate.", "A shell's centre is the mean energy of the middle 80% of its filled states, over all its element's atoms, and its marks are the means around their 10% and 90% points. Its count includes its share of the bonds, so a formally empty shell has one too.", "What a shell has below the lowest energy that is counted, as in the 2s bands of N, O and F, is left out, so its count can be short.", "Energies are from the Fermi level, and states are counted down to −12 eV, or −17 for Tl 6s and Pb 6s. A shell may have gaps between its marks, so its centre is a mean and needn't be a level. Weight in a distant band can pull a mark far out, and the centre too.", "Densities of states are of both spins, and are converged to about 5%, except beside narrow peaks and in dips. Those at the Fermi level are averaged over about 0.1 eV, so beside a steep edge they take in its tail.", "The rest of the states lies in shells that aren't named, such as most elements' outer s, or in no orbital, as between the atoms. Most metals' empty p shells aren't projected on, so their neighbours' counts and shares take in part of that weight.", "The empty d shell of Ca is projected on for the shares, and not for the counts.", "The d shell of Ca is wide enough to take in part of the neighbours' states, so its weight at the Fermi level can be too high.", "These states are calculated without spin–orbit coupling, which would split Pb 6p and Tl 6p."], "values": {"filled_shells": {"Tl 6s": {"electrons_per_atom": 1.6, "centre_eV": -6.36, "lower_mark_eV": -8.7, "upper_mark_eV": -3.5}, "Tl 6p": {"electrons_per_atom": 2.2, "centre_eV": -1.95, "lower_mark_eV": -7.3, "upper_mark_eV": -0.4}, "Pb 6s": {"electrons_per_atom": 1.7, "centre_eV": -8.47, "lower_mark_eV": -9.9, "upper_mark_eV": -5.0}, "Pb 6p": {"electrons_per_atom": 3.0, "centre_eV": -1.82, "lower_mark_eV": -5.4, "upper_mark_eV": -0.5}, "N 2p": {"electrons_per_atom": 4.8, "centre_eV": -1.46, "lower_mark_eV": -2.3, "upper_mark_eV": -1.0}}, "states_at_the_fermi_level_per_eV_per_atom": 0.2, "mean_states_per_eV_per_atom_in_ranges_from_the_fermi_level": {"−1.5 to 0 eV": 0.79, "−0.3 to 0 eV": 0.19, "0 to 0.3 eV": 0.17, "0 to 1.5 eV": 0.15}, "shares_at_the_fermi_level_percent": {"Pb 6p": 34, "Tl 6p": 24, "Ca 3d": 19, "N 2p": 13, "Tl 6s": 3, "Pb 6s": 2, "the rest": 4}, "states_at_the_fermi_level_per_eV_per_atom_of_its_element": {"Ca 3d": 0.077, "Tl 6s": 0.05, "Tl 6p": 0.39, "Pb 6s": 0.027, "Pb 6p": 0.56, "N 2p": 0.11}}, "structure": {"cell": {"a": 4.989, "b": 3.534, "c": 20.123}, "sites": [["Ca", "2a", 0, 0, 0], ["Ca", "2a", 0, 0, 0.1598], ["Ca", "2b", 0.5, 0, 0.4014], ["Ca", "2b", 0.5, 0, 0.5613], ["Tl", "2a", 0, 0, 0.8277], ["Pb", "2b", 0.5, 0, 0.7388], ["N", "2a", 0, 0, 0.5813], ["N", "2b", 0.5, 0, 0.9798]], "relaxed_in": "r²SCAN", "starting_structure": "a calculated one from the Open Quantum Materials Database"}, "ground_state": {"method": "r²SCAN", "program": "our DFT code", "energy_above_hull_meV_per_atom": 0, "magnetic_order": "none"}, "notes_on_the_results": {"notes": ["Within 1.5 eV of the Fermi level the density of states, per eV and atom and averaged over about 0.1 eV, is highest (2.09) at −1.25 eV. It stays above half of that from −1.43 to −0.98 eV. Within 1.5 eV of the Fermi level it is lowest (0.11) at +0.30 eV."]}, "run_times": {"this_property": ["Our DFT code, r²SCAN single point with density of states, 2 runs (8 atoms, 700 k-points, 4,693-point k-mesh for the density of states): 95 s to 1.7 min each on 16 vCPUs (Intel Xeon).", "Of these, the runs added for the analysis of the shells (methods run: r²SCAN) used 25 vCPU-minutes.", "Of these, the runs added for the analysis of the Fermi level (methods run: r²SCAN) used 27 vCPU-minutes.", "A calculation may also rest on runs that weren't added for it."]}}